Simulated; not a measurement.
{"formula": "Tl2GaCrCl6", "space_group": "P-1", "property": "refractive index and optical absorption", "method": {"name": "r²SCAN+U+rVV10 by independent particles, moved to HSE06's gap, without excitons, local fields, phonons or spin–orbit coupling", "program": "dft", "known_error": "We have no test on magnets, and in our tests on 54 other crystals with direct gaps over 1.2 eV, it missed the refractive index measured below the gap by 3% on average."}, "notes": ["In a magnet one shift for all transitions is crude, and those within an ion's own shell, which colour many such crystals, are missing. If p, d or f levels of Tl form a band edge, spin–orbit coupling mixes them, which can shrink the spread between polarisations.", "The onsets share the error of HSE06's gap. In our tests on 44 magnetic insulators of 3d metals, HSE06 missed the measured gap, mostly an edge of absorption, by 0.7 eV on average, and was usually too wide.", "The remaining notes are on the crystal's structure and ground state.", "In our tests on five chlorides and bromides, the gap in r²SCAN with a U was up to 1.5 eV too narrow.", "r²SCAN+U+rVV10 can choose the wrong magnetic order, or give one to a crystal that really has none."], "structure": {"cell": {"a": 7.06, "b": 7.083, "c": 7.105, "alpha": 61.51, "beta": 61.63, "gamma": 60.48}, "sites": [["Tl", "2i", 0.2468, 0.2531, 0.2575], ["Ga", "1a", 0, 0, 0], ["Cr", "1h", 0.5, 0.5, 0.5], ["Cl", "2i", 0.2387, 0.2981, 0.7103], ["Cl", "2i", 0.2406, 0.782, 0.6804], ["Cl", "2i", 0.3272, 0.7077, 0.2114]], "relaxed_in": "r²SCAN+U+rVV10 (U = 1 eV on Cr)", "starting_structure": "a calculated one from the Alexandria database"}, "values": {"refractive_index_at_long_wavelengths": 2.37, "electronic_permittivity": 5.64, "refractive_index_at_589_nm": 3.34, "refractive_index_at_589_nm_by_polarisation": {"at 23° from c": 3.04, "at 36° from a": 3.48, "at 10° from b": 3.53}, "birefringence_at_long_wavelengths": 0.058, "birefringence_at_589_nm": 0.492, "abbe_number": null, "onset_of_direct_absorption_at_1_per_μm_eV": 1.92, "onset_above_band_gap_eV": 0.03, "onset_of_direct_absorption_at_10_per_μm_eV": 2.06, "direct_absorption_at_589_nm_per_μm": 13, "efficiency_of_an_ideal_solar_cell_0.5_μm_thick_by_direct_absorption_percent": 23.0}, "ground_state": {"method": "r²SCAN+U+rVV10", "program": "dft", "energy_above_hull_meV_per_atom": 68, "magnetic_order": "antiferromagnetic"}, "notes_on_the_results": {"notes": ["Every transition is moved up by 0.65 eV, which makes the least direct gap 1.90 eV, as in HSE06. That is also its band gap.", "The transition across r²SCAN+U+rVV10's least direct gap is allowed: its Kane energy 2|p|²/m is 1.30 eV, as a mean over polarisations. Another strong transition lies only 0.07 eV higher, and isn't counted.", "Some polarisation reaches 1 per μm at 1.90 eV, and at 2.16 eV all of them do, a spread of 0.27 eV. The first polarisation lies at 33° from a and the last nearly perpendicular to the ab plane, 88° apart.", "Up to 9 eV, the mean ε₂, smoothed by 0.1 eV, has peaks of 8.2 at 2.4 eV, 2.6 at 4.2 eV and 7.1 at 6.2 eV.", "Light of 589 nm lies above the direct gap, so the index there is the real part of a complex one, which we haven't tested and which can change fast with the wavelength. The mean index doesn't rise from 656 nm to 486, where it is 3.03 and 2.46, so it has no Abbe number.", "Sunlight (AM1.5G) offers 17.1 mA/cm² above the band gap of 1.90 eV, of which a film 500 nm thick on a mirror, with no reflection at its front, absorbs 15.7. With only the radiative loss of a perfect absorber with that gap, a film's efficiency would be 23.0%.", "The remaining notes are on the crystal's structure and ground state.", "The crystal's relaxation began in space group R-3 with 10 atoms in the primitive cell, and didn't keep that symmetry."]}, "run_times": {"this_property": ["HSE06 single point with band energies (20 atoms, 18 k-points, bands at 6 k-points, spin-polarised): 41 s on 32 vCPUs (Intel Xeon).", "r²SCAN+U+rVV10 single point with independent-particle optics (20 atoms, 108 k-points, 199 bands, k·p interpolation between the k-points, spin-polarised): 3.3 min on 16 vCPUs (Intel Xeon).", "r²SCAN+U+rVV10 single point with independent-particle optics (20 atoms, 108 k-points, 1 k-point for the optics, 41 empty bands, spin-polarised): 2.3 min on 16 vCPUs (Intel Xeon).", "Together these used 1.9 vCPU-hours."]}}